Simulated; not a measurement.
{"formula": "Ba3CdTa2O9", "space_group": "P-3m1", "property": "lattice thermal conductivity", "of": {"temperature_K": 300}, "method": {"name": "harmonic phonons by finite displacements in r²SCAN", "program": "Our DFT code for the forces and phonopy 4.13 for the interpolation, with our own scripts for the force constants and sums", "known_error": "In our tests of r²SCAN, 11 of 136 crystals with a measured structure had an imaginary mode, and in 7 crystals whose lowest mode was at 20i to 73i cm⁻¹, VASP's lay within 9 cm⁻¹ of it."}, "notes": ["The values leave out spin–orbit coupling.", "The remaining notes are on the crystal's structure and ground state.", "In a wide-gap oxide of Ti, V, Nb, Ta, Mo or W, the gap in r²SCAN is typically 0 to 15% below the measured edge of absorption, by our tests.", "With spin–orbit coupling a gap in r²SCAN is usually too narrow, so it needn't be nearer the real one than the gap without."], "caution": "Some of these results are doubtful; see the notes after them.", "values": {"conductivity_W_per_m_K": null}, "structure": {"cell": {"a": 5.885, "c": 7.273}, "sites": [["Ba", "1a", 0, 0, 0], ["Ba", "2d", "1/3", "2/3", 0.3369], ["Cd", "1b", 0, 0, 0.5], ["Ta", "2d", "1/3", "2/3", 0.832], ["O", "3e", 0.5, 0, 0], ["O", "6i", 0.1767, 0.8233, 0.6864]], "relaxed_in": "r²SCAN", "starting_structure": "a calculated one from the Materials Project"}, "ground_state": {"method": "r²SCAN", "program": "our DFT code", "energy_above_hull_meV_per_atom": 0, "magnetic_order": "none"}, "notes_on_the_results": {"notes": ["No conductivity was calculated, since the Boltzmann equation needs every phonon to be real.", "There are imaginary modes at 1 of the 4 wavevectors that were calculated. The lowest calculated mode is 36i cm⁻¹ at A. It has 100% of its kinetic energy on O, and moves the atoms mostly perpendicular to c. O moves furthest. So the crystal would distort at 0 K, unless zero-point motion prevents it. Heat can make such a structure stable, which harmonic phonons can't show."]}, "run_times": {"this_property": ["Our DFT code, r²SCAN single point, 17 runs (15 atoms, 4×4×4 k-mesh): 11 to 23 s each on 4 vCPUs (AMD EPYC), summing to 5.7 min.", "Our DFT code, r²SCAN single point, 36 runs (30 atoms, 32 k-points): 13 to 18 s each on 16 vCPUs (AMD EPYC), summing to 9.0 min.", "Our DFT code, r²SCAN DFPT permittivity and Born charges with their ground state (15 atoms, 4×4×4 k-mesh, further k-points of its own for the field's response): 13 s on 16 vCPUs (AMD EPYC).", "phonopy, phonon spectrum and thermal properties from given force constants (15 atoms): 4 s on 4 vCPUs (AMD EPYC).", "phonopy, phonon density of states from given force constants (15 atoms): 3 s on 4 vCPUs (AMD EPYC).", "Together these used 2.9 vCPU-hours."]}}